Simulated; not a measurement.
{"formula": "La2Ru3Al", "space_group": "P6_3/mmc", "property": "plasma frequency and Fermi velocity", "method": {"name": "r²SCAN", "program": "The DFT code and BoltzTraP2 26.3.1", "known_error": "In our tests on 28 metals, its plasma frequencies missed the measured ones by 13% in the median and were mostly too high, most of all in the magnets Fe and FeSn, at 1.7 and 2.6 times the measured."}, "notes": ["BoltzTraP2 interpolated the bands from 1188 irreducible k-points. The sums over the Fermi surface are at 300 K, without spin–orbit coupling. The plasma frequency is Drude's, unscreened. All electrons are taken to have one mean free path λ, which isn't calculated. Correlations that make electrons heavier are left out.", "These are the figures of the magnetic order that is given, and can change much with that order.", "The remaining notes are on the crystal's structure and ground state.", "r²SCAN can give a metal moments that are too large, or that the real one lacks, and can choose the wrong order."], "caution": "The crystal's structure or ground state is in some doubt; see the notes after the results.", "values": {"plasma_frequency_eV": 3.39, "rms_fermi_velocity_1e5_m_per_s": 3.41, "resistivity_times_mean_free_path_1e-16_ohm_m2": 15.9, "lowest_plasma_frequency_eV": 2.95, "highest_plasma_frequency_eV": 3.59, "resistivity_times_mean_free_path_along_best_axis_1e-16_ohm_m2": 14.2, "resistivity_times_mean_free_path_along_worst_axis_1e-16_ohm_m2": 20.8, "spin_polarisation_of_current_percent": 10}, "structure": {"cell": {"a": 5.557, "c": 8.646}, "sites": [["La", "4f", "1/3", "2/3", 0.0703], ["Ru", "6h", 0.8326, 0.6652, 0.25], ["Al", "2a", 0, 0, 0]], "relaxed_in": "r²SCAN", "starting_structure": "a calculated one from the Open Quantum Materials Database"}, "ground_state": {"method": "r²SCAN", "program": "dft", "energy_above_hull_meV_per_atom": 93, "magnetic_order": "ferromagnetic", "kind_of_order_is_decided_in_this_method": false}, "notes_on_the_results": {"notes": ["The plasma frequency is 3.59 eV in the ab plane and 2.95 along c, with a root mean square of 3.39.", "The resistivity times λ is 14.2 × 10⁻¹⁶ Ω m² in the ab plane and 20.8 along c, with a harmonic mean of 15.9.", "The mean plasma frequency is 2.52 eV for the majority spin and 2.27 eV for the minority spin, which add in squares. In these sums the two spins have 0.33 and 0.40 states per eV and atom, with root-mean-square velocities of 3.78 and 3.07 × 10⁵ m/s. With one relaxation time, the current's spin polarisation is 10%, in favour of the majority spin.", "The remaining notes are on the crystal's structure and ground state.", "The magnetic order is undecided, since the lowest states are too close to rank with confidence.", "The ground state leaves out spin–orbit coupling, which is strong on Ru, and can change or remove the moments, and with them the order and any gap."]}, "run_times": {"this_property": ["r²SCAN single point with band energies, 11 runs (12 atoms, 486 k-points, spin-polarised): from 20 s (bands at 48 k-points) to 46 s (bands at 320 k-points) on 16 vCPUs (AMD EPYC), summing to 6.7 min.", "BoltzTraP2, band interpolation and Boltzmann transport, 5 runs (12 atoms, 22 bands): from 5 s (48 irreducible k-points) to 22 s (1,188 irreducible k-points) on 4 vCPUs (AMD EPYC), summing to 48 s.", "Together these used 1.8 vCPU-hours."]}}